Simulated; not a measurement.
{"formula": "BiNi2InO6", "space_group": "R3", "property": "magnetic ordering temperature, exchange couplings and magnons", "method": {"name": "r²SCAN linear response, with a classical Monte Carlo", "program": "The DFT code and UppASD 6.0.2"}, "notes": ["The spins are turned slightly, with all the electrons free to relax, and the energy is mapped on E = −Σ J e·e over pairs of unit vectors, so a positive J favours parallel spins.", "The response leaves out the U with which the crystal was relaxed.", "The Curie–Weiss temperature is much rougher than an ordering temperature, and can have the wrong sign where couplings compete.", "A coupling's neighbours are the number of such pairs that an atom of its first site has, on average.", "With the same couplings, quantum spins S would have mean-field and Curie–Weiss temperatures (S + 1)/S times as large as these classical ones.", "An element's sites are numbered as they come in the structure.", "The values leave out spin–orbit coupling.", "The remaining notes are on the crystal's structure and ground state.", "In our tests on oxides of divalent Mn or Ni, the gap in r²SCAN with a U was mostly too narrow, by up to 1.8 eV.", "r²SCAN+U can choose the wrong magnetic order, or give one to a crystal that really has none."], "caution": "Some of these results are doubtful; see the notes after them.", "values": {"curie_temperature_K": 150, "mean_field_temperature_K": 207, "curie_weiss_temperature_K": -215, "model_keeps_the_order": true, "magnon_bandwidth_meV": 59, "mean_spins_with_what_they_induce_μB": {"Ni1": 1.92, "Ni2": 1.92}, "chief_couplings": [{"pair": "Ni1–Ni2", "distance_Å": 3.86, "neighbours": 3, "spins": "opposed", "J_meV": -8.5}, {"pair": "Ni1–Ni2", "distance_Å": 3.89, "neighbours": 3, "spins": "opposed", "J_meV": -9.6}, {"pair": "Ni2–Ni2", "distance_Å": 5.32, "neighbours": 6, "spins": "parallel", "J_meV": -0.31}, {"pair": "Ni1–Ni1", "distance_Å": 5.64, "neighbours": 6, "spins": "parallel", "J_meV": -0.23}]}, "structure": {"cell": {"a": 5.318, "c": 14.183}, "sites": [["Bi", "3a", 0, 0, 0], ["Ni", "3a", 0, 0, 0.2054], ["Ni", "3a", 0, 0, 0.7039], ["In", "3a", 0, 0, 0.494], ["O", "9b", 0.0382, 0.3579, 0.2731], ["O", "9b", 0.0477, 0.688, 0.7716]], "relaxed_in": "r²SCAN+U (U = 2.4 eV on Ni)", "starting_structure": "a calculated one from the Alexandria database"}, "ground_state": {"method": "r²SCAN+U", "program": "dft", "energy_above_hull_meV_per_atom": 0, "magnetic_order": "ferrimagnetic"}, "notes_on_the_results": {"notes": ["In this calculation it is an insulator, with a gap of 0.23 eV. That is judged on a k-mesh, between whose points so narrow a gap may close.", "All of one atom's couplings add up to: Ni1 +54.7, Ni2 +52.3 meV. In such a sum each counts as positive where it favours this order. The model fades them out between 7 and 14 Å, and each sum is of the faded ones, though the chief couplings are given whole. In the model, parallel spins lie 55 meV per spin above this order, with the structure held.", "In the model this order is stable against every small turn, so no spiral, canting or other order lies lower.", "The magnons are from linear spin-wave theory without anisotropy, and long waves travel at 20 km/s.", "The response is on a k-mesh of 343 points, with a smearing of 0.05 eV.", "For Cr, Mn, Fe and Ni, r²SCAN's couplings are usually too strong (judging by Alaei et al., arXiv:2504.15764). Classical spins order too low, which partly hides that in the temperature.", "The remaining notes are on the crystal's structure and ground state.", "Its opposed Ni moments are equal, as in an antiferromagnet, and it counts as ferrimagnetic only because no symmetry relates their sites."]}, "run_times": {"this_property": ["r²SCAN single point (10 atoms, 5×5×5 k-mesh, spin-polarised, light settings): 11 s on 4 vCPUs (AMD EPYC).", "r²SCAN single point with exchange couplings (10 atoms, 7×7×7 k-mesh, spin-polarised): 3.4 min on 16 vCPUs (Intel Xeon).", "UppASD, classical Heisenberg Monte Carlo temperature scan with the model's ground state and spin waves (2 spins and 188 couplings per cell, supercells of some thousands of spins): 1.9 min on 2 vCPUs (AMD EPYC).", "Together these used 59 vCPU-minutes."]}}